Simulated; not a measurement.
{"formula": "HfTi3Pd12", "space_group": "P4/mmm", "property": "orbital make-up of the electronic states", "method": {"name": "r²SCAN, with Löwdin's projections of the states", "program": "our DFT code", "known_error": "In our tests on 61 crystals, our DFT code and VASP agreed within 0.05 eV on a centre and 1 point on a share nine times in ten, but another choice of orbitals often changes a share by 10 to 60% of itself, and typically moves a centre by 0.1 eV, or by 0.3 for an early metal's d and 0.7 for a metal's p."}, "notes": ["Our DFT code projects the states on free atoms' orbitals, made orthogonal by Löwdin's method, and our own script averages over energy, so counts and shares are approximate.", "A shell's centre is the mean energy of the middle 80% of its filled states, over all its element's atoms, and its marks are the means around their 10% and 90% points. Its count includes its share of the bonds, so a formally empty shell has one too.", "Energies are from the Fermi level, and states are counted down to −12 eV, or −17 for Hf 5d and Ti 3d. A shell may have gaps between its marks, so its centre is a mean and needn't be a level. Weight in a distant band can pull a mark far out, and the centre too.", "Densities of states are of both spins, and are converged to about 5%, except beside narrow peaks and in dips. Those at the Fermi level are averaged over about 0.1 eV, so beside a steep edge they take in its tail.", "The rest of the states lies in shells that aren't named, such as most elements' outer s, or in no orbital, as between the atoms. Most metals' empty p shells aren't projected on, so their neighbours' counts and shares take in part of that weight.", "These states are calculated without spin–orbit coupling, which would split Hf 5d."], "values": {"filled_shells": {"Hf 5d": {"electrons_per_atom": 2.7, "centre_eV": -3.99, "lower_mark_eV": -6.0, "upper_mark_eV": -1.4}, "Ti 3d": {"electrons_per_atom": 2.7, "centre_eV": -3.12, "lower_mark_eV": -5.6, "upper_mark_eV": -0.9}, "Pd 4d": {"electrons_per_atom": 9.3, "centre_eV": -3.89, "lower_mark_eV": -5.7, "upper_mark_eV": -1.9}}, "states_at_the_fermi_level_per_eV_per_atom": 0.3, "mean_states_per_eV_per_atom_in_ranges_from_the_fermi_level": {"−1.5 to 0 eV": 0.42, "−0.3 to 0 eV": 0.12, "0 to 0.3 eV": 1.26, "0 to 1.5 eV": 1.34}, "shares_at_the_fermi_level_percent": {"Ti 3d": 72, "Pd 4d": 15, "Hf 5d": 3, "the rest": 10}, "states_at_the_fermi_level_per_eV_per_atom_of_its_element": {"Hf 5d": 0.14, "Ti 3d": 1.15, "Pd 4d": 0.061}}, "structure": {"cell": {"a": 3.919, "c": 15.634}, "sites": [["Hf", "1a", 0, 0, 0], ["Ti", "1b", 0, 0, 0.5], ["Ti", "2g", 0, 0, 0.2535], ["Pd", "1c", 0.5, 0.5, 0], ["Pd", "1d", 0.5, 0.5, 0.5], ["Pd", "2h", 0.5, 0.5, 0.2527], ["Pd", "4i", 0, 0.5, 0.1291], ["Pd", "4i", 0, 0.5, 0.3762]], "relaxed_in": "r²SCAN", "starting_structure": "a calculated one from the Alexandria database"}, "ground_state": {"method": "r²SCAN", "program": "our DFT code", "energy_above_hull_meV_per_atom": 12, "magnetic_order": "none"}, "notes_on_the_results": {"notes": ["Within 1.5 eV of the Fermi level the density of states, per eV and atom and averaged over about 0.1 eV, is highest (2.24) at +0.30 eV. It stays above half of that from +0.12 to +1.08 eV. Within 1.5 eV of the Fermi level it is lowest (0.062) at −0.30 eV."]}, "run_times": {"this_property": ["Our DFT code, r²SCAN single point with density of states (16 atoms, 243 k-points, 1,445-point k-mesh for the density of states): 50 s on 16 vCPUs (Intel Xeon)."]}}